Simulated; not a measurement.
{"formula": "LiNpBr6", "space_group": "R-3", "property": "orbital make-up of the electronic states", "method": {"name": "r²SCAN+U (U = 1 eV on Np), with Löwdin's projections of the states", "program": "dft", "known_error": "We haven't tested it with a U on an f shell, and without a U another choice of orbitals often changes a share by 10 to 60% of itself, and typically moves a centre by 0.1 eV, or by 0.3 for an early metal's d and 0.7 for a metal's p."}, "notes": ["The DFT code projects the states on free atoms' orbitals, made orthogonal by Löwdin's method, and our own script averages over energy, so counts and shares are approximate.", "A shell's centre is the mean energy of the middle 80% of its filled states, over all its element's atoms, and its marks are the means around their 10% and 90% points. Its count includes its share of the bonds, so a formally empty shell has one too.", "Energies are from the valence-band top, and states are counted down to −12 eV, or −17 for Np 6d and Br 4p. A shell may have gaps between its marks, so its centre is a mean and needn't be a level. Weight in a distant band can pull a mark far out, and the centre too.", "The U lowers the filled states of the shell that it acts on and raises the empty ones, so these figures depend on its size.", "In reality the 5f states of Np are much changed by spin–orbit coupling and by correlation, which are left out, so their figures are only a rough guide.", "The shares of the highest filled and the lowest empty state are means over any states that are degenerate with them. Those within 0.3 eV can differ, since a flatter band nearby can outweigh that state.", "The rest of the states lies in shells that aren't named, such as most elements' outer s, or in no orbital, as between the atoms. Most metals' empty p shells aren't projected on, so their neighbours' counts and shares take in part of that weight.", "The d shell of Np is wide enough to take in part of the neighbours' states, so its weight in the filled states can be too high.", "These states are calculated without spin–orbit coupling, which would split Br 4p.", "The remaining notes are on the crystal's structure and ground state.", "The ground state's moments on neptunium are the spins alone, without the orbital moments that spin–orbit coupling brings. The real moments on neptunium, and their order, may be quite different, or they may vanish.", "With spin–orbit coupling a gap in r²SCAN+U is usually too narrow, so it needn't be nearer the real one than the gap without.", "r²SCAN+U can choose the wrong magnetic order, or give one to a crystal that really has none."], "caution": "The crystal's structure or ground state is in some doubt; see the notes after the results.", "values": {"filled_shells": {"Np 6d": {"electrons_per_atom": 2.4, "centre_eV": null, "lower_mark_eV": null, "upper_mark_eV": -1.2}, "Np 5f": {"electrons_per_atom": 3.8, "centre_eV": -1.15, "lower_mark_eV": -1.8, "upper_mark_eV": -0.3}, "Br 4p": {"electrons_per_atom": 5.2, "centre_eV": -1.25, "lower_mark_eV": -2.6, "upper_mark_eV": -0.2}}, "shares_within_0.3_eV_of_the_valence_band_top_percent": {"Br 4p": 92, "Np 5f": 7, "Np 6d": 1, "the rest": 1}, "shares_within_0.3_eV_of_the_conduction_band_bottom_percent": {"Np 5f": 55, "Br 4p": 42, "the rest": 2}, "shares_of_the_highest_filled_state_percent": {"Br 4p": 80, "Np 5f": 19, "the rest": 1}, "shares_of_the_lowest_empty_state_percent": {"Np 5f": 61, "Br 4p": 36, "the rest": 3}}, "structure": {"cell": {"a": 6.798, "c": 18.956}, "sites": [["Li", "3a", 0, 0, 0], ["Np", "3b", 0, 0, 0.5], ["Br", "18f", 0.0093, 0.3477, 0.25]], "relaxed_in": "r²SCAN+U (U = 1 eV on Np)", "starting_structure": "a calculated one from the Open Quantum Materials Database"}, "ground_state": {"method": "r²SCAN+U", "program": "dft", "energy_above_hull_meV_per_atom": 91, "magnetic_order": "antiferromagnetic"}, "notes_on_the_results": {"notes": ["Part of Np 6d lies far down, among the s bands, which pull its lower mark down to −13.6 eV, and can pull its centre too, which comes out at −3.80 eV, so neither is given as a value.", "The remaining notes are on the crystal's structure and ground state.", "The electrons with a U may settle in several states, and this is the lowest that a search found in this cell."]}, "run_times": {"this_property": ["r²SCAN+U single point with density of states (16 atoms, 75 k-points, 450-point k-mesh for the density of states, spin-polarised): 2.5 min on 16 vCPUs (Intel Xeon)."]}}